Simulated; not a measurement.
{"formula": "RbSrScCl6", "space_group": "P-31c", "property": "relaxed structure and formation energy", "method": {"name": "r²SCAN+rVV10", "program": "dft"}, "notes": ["A learned potential took the relaxation's first steps, and DFT finished it. No distortion of lower symmetry was looked for, except any that an order of spins or orbitals brings, so the crystal may be unstable against one.", "The hull is built from a list of measured and predicted phases of these elements, in the same method. Most of those were relaxed by a learned potential and then loosely by DFT, which in a few left the potential's cell as it was.", "In our tests the cohesive energies of 22 transition metals missed by 0.4 eV per atom on average, and a compound carries its elements' errors in proportion.", "Our list of phases has no other structure of this formula, so none was compared.", "The gap of a halide in r²SCAN+rVV10 is typically 25 to 35% too narrow, by our tests."], "structure": {"cell": {"a": 7.149, "c": 13.051}, "sites": [["Rb", "2b", 0, 0, 0], ["Sr", "2c", "1/3", "2/3", 0.25], ["Sc", "2d", "2/3", "1/3", 0.25], ["Cl", "12i", 0.0401, 0.3925, 0.6386]], "relaxed_in": "r²SCAN+rVV10", "before_relaxation": {"source": "a calculated one from the Alexandria database", "space_group": "P-31c", "cell": {"a": 7.212, "c": 13.868}, "sites": [["Rb", "2b", 0, 0, 0], ["Sr", "2c", "1/3", "2/3", 0.25], ["Sc", "2d", "2/3", "1/3", 0.25], ["Cl", "12i", 0.0407, 0.392, 0.6445]]}}, "values": {"formation_energy_eV_per_atom": -2.591, "energy_above_hull_meV_per_atom": 51, "cohesive_energy_eV_per_atom": 4.24, "band_gap_eV": 4.71, "gap_is_direct": true, "least_direct_gap_eV": 4.71, "density_g_per_cm3": 2.48, "volume_Å3_per_atom": 32.09, "magnetic_order": "none", "dimensions_of_bonding": 3, "is_polar": false, "nearest_neighbours_Å": {"Sc–Cl": 2.5, "Sr–Cl": 2.88, "Rb–Cl": 3.23}, "neighbours": {"Rb": "6 Cl at 3.23 Å [RbCl₆ octahedron]", "Sr": "6 Cl at 2.88 Å [SrCl₆ octahedron, angles 73 to 97°]", "Sc": "6 Cl at 2.50 Å [ScCl₆ octahedron, angles 87 to 94°]", "Cl": "1 Sc at 2.50 Å, 1 Sr at 2.88 Å and 1 Rb at 3.23 Å"}, "lowest_mixture_of_other_formulas": [{"formula": "Rb3Sc2Cl9", "space_group": "R-3c", "share_of_atoms": 0.518, "formation_energy_eV_per_atom": -2.495, "structure_is_by_analogy": true}, {"formula": "SrCl2", "space_group": "Pnma", "share_of_atoms": 0.333, "formation_energy_eV_per_atom": -2.932, "structure_is_by_analogy": true}, {"formula": "ScCl3", "space_group": "R-3", "share_of_atoms": 0.148, "formation_energy_eV_per_atom": -2.51, "structure_is_from": "the Materials Project"}], "energy_above_that_mixture_meV_per_atom": 51}, "notes_on_the_results": {"notes": ["Through its 6 Cl, Sr shares edges with 3 Sc. Through its 6 Cl, Sc shares edges with 3 Sr. That count leaves out Rb.", "The formation energy is relative to bcc Rb, fcc Sr (ferromagnetic in r²SCAN+rVV10, unlike the real metal; the moments lower that metal by about 8 meV per Sr atom), hcp Sc (ferromagnetic in r²SCAN+rVV10, unlike the real metal; the moments lower that metal by about 40 meV per Sc atom) and Cl₂ molecules.", "The SrCl₂ in the mixture lies 9 meV per atom below a measured form, which is in space group Fm-3m (COD 1541509).", "No moments survive from a start with parallel spins.", "The band gap is direct, at a point near k = (0.53, −0.06, 0.34). The conduction bands are as low at M, to within 0.01 eV. Here k is in the reciprocal axes of the conventional cell."], "on_the_method": {"known_error": "On compounds with a large volume per atom in our tests, it missed measured formation enthalpies by 0.06 eV per atom and volumes by 1.7% on average. Its competing phases and elements may have used any of our builds. Put on one zero, their energies agreed within 0.13 meV per atom in nine of ten, but about one magnetic run in fifty ended in another state."}}, "run_times": {"relaxation_and_ground_state": ["The learned potential PET-MAD, first guess at the structure, which DFT may not use (18 atoms): 20 s on 4 vCPUs (AMD EPYC).", "r²SCAN+rVV10 single point, 2 runs (18 atoms): 8 s (75 k-points) and 10 s (32 k-points, spin-polarised) on 16 vCPUs.", "r²SCAN+rVV10 relaxation, 2 runs (18 atoms, 32 k-points): 7 s (2 steps) and 30 s (6 steps) on 16 vCPUs.", "r²SCAN+rVV10 single point with band energies, 3 runs (18 atoms, 32 k-points): from 7 s (bands at 26 k-points) to 18 s (bands at 42 k-points) on 16 vCPUs, summing to 40 s.", "Together these used 27 vCPU-minutes."]}}